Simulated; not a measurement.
{"formula": "La2InGaTe5", "space_group": "Cmc2_1", "property": "relaxed structure and formation energy", "method": {"name": "r²SCAN+rVV10", "program": "dft"}, "notes": ["A learned potential took the relaxation's first steps, and DFT finished it. No distortion of lower symmetry was looked for, except any that an order of spins or orbitals brings, so the crystal may be unstable against one.", "The values with spin–orbit coupling rest on a further run, with no atom moved. All the others leave it out.", "The hull is built from a list of measured and predicted phases of these elements, in the same method. Most of those were relaxed by a learned potential and then loosely by DFT, which in a few left the potential's cell as it was.", "The states at the Fermi level are averaged over about 0.1 eV.", "A label such as La1 counts that element's sites, in the structure's order.", "Our list of phases has no other structure of this formula, so none was compared."], "structure": {"cell": {"a": 4.437, "b": 19.673, "c": 13.108}, "sites": [["La", "4a", 0, 0.1124, 0], ["La", "4a", 0, 0.1292, 0.3715], ["In", "4a", 0, 0.2078, 0.6662], ["Ga", "4a", 0, 0.4348, 0.2299], ["Te", "4a", 0, 0.0444, 0.6184], ["Te", "4a", 0, 0.2863, 0.9984], ["Te", "4a", 0, 0.3201, 0.3382], ["Te", "4a", 0, 0.3648, 0.6809], ["Te", "4a", 0, 0.4958, 0.9033]], "relaxed_in": "r²SCAN+rVV10", "before_relaxation": {"source": "a calculated one from the Alexandria database", "space_group": "Cmc2_1", "cell": {"a": 4.452, "b": 19.974, "c": 13.196}, "sites": [["La", "4a", 0, 0.1113, 0], ["La", "4a", 0, 0.1282, 0.371], ["In", "4a", 0, 0.2085, 0.6643], ["Ga", "4a", 0, 0.4344, 0.2276], ["Te", "4a", 0, 0.0444, 0.6126], ["Te", "4a", 0, 0.285, 0.9925], ["Te", "4a", 0, 0.3214, 0.3398], ["Te", "4a", 0, 0.3662, 0.6804], ["Te", "4a", 0, 0.4958, 0.9023]]}}, "values": {"formation_energy_eV_per_atom": -1.147, "energy_above_hull_meV_per_atom": 90, "cohesive_energy_eV_per_atom": 4.11, "band_gap_eV": 0.0, "states_at_fermi_level_per_eV_per_atom": 0.13, "unenhanced_sommerfeld_coefficient_mJ_per_K2_per_mol_of_atoms": 0.32, "density_g_per_cm3": 6.39, "volume_Å3_per_atom": 31.78, "magnetic_order": "none", "formation_energy_with_spin_orbit_eV_per_atom": -1.14, "band_gap_with_spin_orbit_eV": 0.0, "states_at_fermi_level_with_spin_orbit_per_eV_per_atom": 0.13, "dimensions_of_bonding": 3, "is_polar": true, "nearest_neighbours_Å": {"Ga–Te": 2.65, "In–Te": 3.1, "La–Te": 3.23}, "neighbours": {"La1": "8 Te at 3.28 to 3.45 Å", "La2": "8 Te at 3.23 to 3.78 Å", "In": "6 Te at 3.10 to 3.27 Å [InTe₆ octahedron, angles 84 to 97°]", "Ga": "4 Te (1 at 2.65, 1 at 2.67 and 2 at 2.69 Å) [GaTe₄, with angles of 89, 111, 113 and 115°]", "Te1": "2 Ga at 2.69 Å (111° apart), 1 In at 3.27 Å and 2 La at 3.45 and 3.64 Å", "Te2": "2 In at 3.13 Å and 3 La (2 at 3.23 and 1 at 3.42 Å)", "Te3": "1 Ga at 2.67 Å, 2 In at 3.21 Å and 3 La (2 at 3.34 and 1 at 3.78 Å)", "Te4": "1 In at 3.10 Å and 4 La (2 at 3.28 and 2 at 3.34 Å)", "Te5": "1 Ga at 2.65 Å and 4 La (2 at 3.34 and 2 at 3.43 Å)"}, "shortest_distances_of_other_pairs_Å": {"In–Ga": 3.67}, "lowest_mixture_of_other_formulas": [{"formula": "La2Te3", "space_group": "Pnma", "share_of_atoms": 0.556, "formation_energy_eV_per_atom": -1.885, "structure_is_by_analogy": true}, {"formula": "GaTe", "space_group": "C2/m", "share_of_atoms": 0.222, "formation_energy_eV_per_atom": -0.416, "structure_is_from": "the Materials Project"}, {"formula": "InTe", "space_group": "R3m", "share_of_atoms": 0.222, "formation_energy_eV_per_atom": -0.439, "structure_is_by_analogy": true}], "energy_above_that_mixture_meV_per_atom": 90}, "notes_on_the_results": {"notes": ["Through its 8 Te, La1 shares faces with 3 La, edges with 3 La, 3 In and 2 Ga, and corners with 4 La, 3 In and 2 Ga. Through its 8 Te, La2 shares faces with 3 La and 1 In, edges with 3 La and 2 In, and corners with 4 La, 2 In and 5 Ga. Through its 6 Te, In shares a face with 1 La, edges with 5 La, 2 In and 2 Ga, and corners with 5 La. Through its 4 Te, Ga shares edges with 2 La and 2 In, and corners with 7 La and 2 Ga (Ga–Te–Ga 111°).", "The formation energy is relative to double hcp La, fcc In, α-Ga and trigonal Te.", "No lower state came from starting with parallel spins.", "It has no gap, as the valence and conduction bands overlap, by at least 0.29 eV.", "With spin–orbit coupling it has no gap, as the valence and conduction bands overlap by at least 0.30 eV. Without it there is none, as they overlap by at least 0.29 eV. The two overlaps come from different k-points, so a change in them needn't all be the coupling's."], "on_the_method": {"known_error": "On compounds with a large volume per atom in our tests, it missed measured formation enthalpies by 0.06 eV per atom and volumes by 1.7% on average. Its competing phases and elements may have used any of our builds. Put on one zero, their energies agreed within 0.13 meV per atom in nine of ten, but about one magnetic run in fifty ended in another state."}}, "run_times": {"relaxation_and_ground_state": ["The learned potential PET-MAD, first guess at the structure, which DFT may not use (18 atoms): 14 s on 4 vCPUs (AMD EPYC).", "r²SCAN+rVV10 single point (18 atoms, 20 k-points, spin-polarised): 58 s on 4 vCPUs (AMD EPYC).", "r²SCAN+rVV10 single point, 4 runs (18 atoms): from 12 s (81 k-points, light settings) to 28 s (180 k-points) on 16 vCPUs (AMD EPYC), summing to 88 s.", "r²SCAN+rVV10 relaxation (18 atoms, 80 k-points, 6 steps): 48 s on 16 vCPUs (AMD EPYC).", "r²SCAN+rVV10 single point with band energies, 3 runs (18 atoms, 80 k-points): from 24 s (bands at 11 k-points) to 48 s (bands at 99 k-points) on 16 vCPUs (AMD EPYC), summing to 96 s.", "r²SCAN+rVV10 single point with density of states (18 atoms, 60 k-points, 480-point k-mesh for the density of states): 48 s on 16 vCPUs (AMD EPYC).", "r²SCAN+rVV10+SOC single point with density of states (18 atoms, 60 k-points, 480-point k-mesh for the density of states): 3.1 min on 16 vCPUs (AMD EPYC).", "r²SCAN+rVV10+SOC single point with band energies (18 atoms, 60 k-points, bands at 12 k-points): 77 s on 16 vCPUs (AMD EPYC).", "Together these used 2.5 vCPU-hours."]}}